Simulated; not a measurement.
{"formula": "CaAg4Ga2", "space_group": "R-3m", "property": "relaxed structure and formation energy", "method": {"name": "r²SCAN", "program": "dft", "known_error": "On alloys and other crystals with few anions or none in our tests, it missed measured formation enthalpies by 0.05 eV per atom and volumes by 1.5% on average. Its competing phases and elements may have used any of our builds. Put on one zero, their energies agreed within 0.13 meV per atom in nine of ten, but about one magnetic run in fifty ended in another state."}, "notes": ["A learned potential took the relaxation's first steps, and DFT finished it. No distortion of lower symmetry was looked for, except any that an order of spins or orbitals brings, so the crystal may be unstable against one.", "The hull is built from a list of measured and predicted phases of these elements, in the same method. Most of those were relaxed by a learned potential and then loosely by DFT, which in a few left the potential's cell as it was.", "In our tests the cohesive energies of 22 transition metals missed by 0.4 eV per atom on average, and a compound carries its elements' errors in proportion.", "The states at the Fermi level are averaged over about 0.1 eV.", "A label such as Ag1 counts that element's sites, in the structure's order.", "The formation energy is relative to fcc Ca, fcc Ag and α-Ga."], "values": {"formation_energy_eV_per_atom": -0.16, "energy_above_hull_meV_per_atom": 98, "cohesive_energy_eV_per_atom": 2.91, "band_gap_eV": 0.0, "states_at_fermi_level_per_eV_per_atom": 0.34, "unenhanced_sommerfeld_coefficient_mJ_per_K2_per_mol_of_atoms": 0.8, "density_g_per_cm3": 7.35, "volume_Å3_per_atom": 19.71, "magnetic_order": "none", "dimensions_of_bonding": 3, "is_polar": false, "nearest_neighbours_Å": {"Ag–Ga": 2.64, "Ca–Ga": 3.2}, "neighbours": {"Ca": "6 Ga at 3.20 Å and 8 Ag (2 at 3.21 and 6 at 3.39 Å)", "Ag1": "4 Ga (1 at 2.68 and 3 at 2.96 Å), 6 Ag (3 at 2.83 and 3 at 2.93 Å) and 1 Ca at 3.21 Å", "Ag2": "3 Ga at 2.64 Å, 3 Ag at 2.83 Å and 3 Ca at 3.39 Å", "Ga": "7 Ag (3 at 2.64, 1 at 2.68 and 3 at 2.96 Å) and 3 Ca at 3.20 Å"}, "lowest_mixture_of_other_formulas": [{"formula": "Ag", "share_of_atoms": 0.571}, {"formula": "CaGa2", "space_group": "P6_3/mmc", "share_of_atoms": 0.429, "formation_energy_eV_per_atom": -0.601, "structure_is_from": "the Materials Project"}], "energy_above_that_mixture_meV_per_atom": 98}, "structure": {"cell": {"a": 4.539, "c": 23.206}, "sites": [["Ca", "3a", 0, 0, 0], ["Ag", "6c", 0, 0, 0.1385], ["Ag", "6c", 0, 0, 0.4259], ["Ga", "6c", 0, 0, 0.2541]], "relaxed_in": "r²SCAN", "before_relaxation": {"source": "a calculated one from the Alexandria database", "space_group": "R-3m", "cell": {"a": 4.624, "c": 22.529}, "sites": [["Ca", "3a", 0, 0, 0], ["Ag", "6c", 0, 0, 0.1389], ["Ag", "6c", 0, 0, 0.4236], ["Ga", "6c", 0, 0, 0.2589]]}}, "notes_on_the_results": {"notes": ["Another structure of this formula, one from Alexandria in space group P4_2/mnm, lies 47 meV per atom below the crystal. That structure has a formation energy of −0.207 eV per atom and 19.4 Å³ per atom, and is listed with 14 atoms in its primitive cell. On its own mesh of k-points, that structure's gap is zero in r²SCAN.", "No lower state came from starting with parallel spins."]}, "run_times": {"relaxation_and_ground_state": ["The learned potential PET-MAD, first guess at the structure, which DFT may not use (7 atoms): 13 s on 4 vCPUs (Intel Xeon).", "r²SCAN single point, 5 runs (7 atoms): from 7 s (256 k-points, light settings) to 15 s (864 k-points) on 4 vCPUs (Intel Xeon), summing to 55 s.", "r²SCAN relaxation (7 atoms, 256 k-points, 5 steps): 13 s on 4 vCPUs (Intel Xeon).", "r²SCAN single point with band energies (7 atoms, 392 k-points, bands at 180 k-points): 22 s on 4 vCPUs (Intel Xeon).", "Together these used 6.9 vCPU-minutes."]}}